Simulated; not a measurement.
{"formula": "CdSe", "space_group": "P6_3mc", "property": "the elastic constants, and the bulk, shear and Young's moduli", "method": {"name": "small strains, starting from the crystal as relaxed in PBE", "program": "our DFT code", "run_in": "PBE", "as_run": ["Our DFT code strained the relaxed crystal, in PBE."], "in_general": "The cell is strained slightly along each independent direction, its atoms are relaxed, and the elastic constants are read from the stresses, in the ground state's own method and magnetic order. The moduli are Hill's means for a dense polycrystal at 0 K. They say how a perfect crystal gives at first, and nothing of when it yields or breaks. Our DFT code, VASP or ABINIT gives the forces and stresses, and our own scripts fit the constants to them. Outside our DFT code they also relax the atoms, and they correct VASP's stress for its cutoff."}, "notes": ["Our DFT code strained the relaxed crystal, in PBE."], "values": {"bulk_modulus_in_GPa": 45, "shear_modulus_in_GPa": 15, "Young's_modulus_in_GPa": 39}, "structure": {"cell": {"a": 4.383, "c": 7.154}, "sites": [["Cd", "2b", "1/3", "2/3", 0], ["Se", "2b", "1/3", "2/3", 0.3758]], "relaxed_in": "PBE", "starting_structure": "a measured one from the Crystallography Open Database"}, "notes_on_the_results": {"notes": ["Elastic constants in GPa (atoms relaxed under strains of about 1%, x along a and y in the plane of a and b): C₁₁ = 65.2, C₁₂ = 37.4, C₁₃ = 30.8, C₃₃ = 73.3, C₄₄ = 12.7.", "A polycrystal, by Hill's mean: bulk modulus 44.6 GPa, shear modulus 14.6 GPa, Young's modulus 39.4 GPa, Poisson's ratio 0.35."]}, "run_times": {"this_calculation": ["Our DFT code, PBE relaxation in a fixed cell for the elastic constants, 3 runs (4 atoms, 600 k-points): from 7 s (1 step) to 15 s (3 steps) on 4 vCPUs (Intel Xeon), summing to 33 s.", "Our DFT code, PBE relaxation in a fixed cell for the elastic constants, 2 runs (4 atoms, 600 k-points, 3 steps): 18 to 21 s each on 16 vCPUs.", "Together these used 13 vCPU-minutes."]}}